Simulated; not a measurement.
{"formula": "Ti3GaC2", "space_group": "P6_3/mmc", "property": "vacancy", "of": {"defect": "Ti vacancy", "site": ["Ti", "4f", "1/3", "2/3", 0.1296], "charge": 0}, "method": {"name": "r²SCAN supercell, relaxed in a fixed cell", "program": "dft", "known_error": "In 25 pure metals the vacancy's energy was 0.3 eV from the measured one on average and up to 1.1 eV off; no alloy or metallic compound was checked, and of magnetic compounds only two oxides, whose O vacancies were 0.3 and 0.9 eV too high."}, "notes": ["It is in a supercell of 108 atoms that repeats every 9.2 Å.", "In the compound the chemical potential of Ti is at most its element's, and wherever it is lower, the vacancy costs less by as much.", "An element's sites are numbered in the order in which the structure lists them."], "values": {"formation_energy_with_its_atom_put_in_its_element_eV": 5.82, "the_same_with_no_atom_moved_eV": 6.07, "element_as": "ω-Ti (space group P6/mmm, lower in r²SCAN than its usual form)", "change_of_net_moment_muB": 0.0}, "structure": {"cell": {"a": 3.078, "c": 18.25}, "sites": [["Ti", "2a", 0, 0, 0], ["Ti", "4f", "1/3", "2/3", 0.1296], ["Ga", "2b", 0, 0, 0.25], ["C", "4f", "1/3", "2/3", 0.5709]], "relaxed_in": "r²SCAN", "starting_structure": "a calculated one from the Materials Cloud three-dimensional crystals database, as copied in the data set Massive Atomic Diversity"}, "ground_state": {"method": "r²SCAN", "program": "dft", "energy_above_hull_meV_per_atom": 0, "magnetic_order": "none"}, "notes_on_the_results": {"notes": ["Of the sites that DFT relaxed, the cheapest is Ti2.", "Relaxing moves the nearest atoms: 3 C by 0.06 Å outwards.", "A learned potential (PET-OMat) gave DFT its first guesses, and found no other low minimum by pushing the atoms around this vacancy. Two further starting structures for DFT had two opposite C inside the vacancy as a dimer, which published calculations find lowest in rock-salt carbides of Ti, Zr, Hf and V, though not of Nb or Ta (Smirnova et al., arXiv:2310.04841). Those gave no lower form. Also relaxed: Ti1 from its first guess, 1.90 eV higher (its largest move is C's 0.10 Å); Ti1 from a starting structure with a dimer, 5.41 eV higher (its largest move is C's 2.08 Å and its shortest new contact is C–C at 1.57 Å); Ti1 from a starting structure with a dimer, 5.74 eV higher (its largest move is C's 2.32 Å and its shortest new contact is C–C at 1.51 Å). That comparison is only on the relaxation's coarser k-points."]}, "run_times": {"this_property": ["The learned potential PET-OMat, relaxations of a supercell with a vacancy (107 atoms, 2 defect positions): 49 s on 16 vCPUs (AMD EPYC).", "r²SCAN relaxation in a fixed cell, 5 runs (18 k-points): from 44 s (107 atoms, 4 steps) to 1.7 min (107 atoms, 6 steps) on 16 vCPUs (AMD EPYC), summing to 7.2 min.", "r²SCAN single point, 12 runs: from 12 s (12 atoms, 1,764 k-points) to 5.1 min (107 atoms, 196 k-points) on 16 vCPUs (AMD EPYC), summing to 24 min.", "r²SCAN single point (12 atoms, 162 k-points): 8 s on 4 vCPUs (AMD EPYC).", "Together these used 8.4 vCPU-hours.", "Its runs, timed or not, include those on the perfect crystal, but not any shared ones behind its element's energy."]}}